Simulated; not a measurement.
{"guest": "Br", "face": "C54-TiSi₂(131)", "about": "Br in place of Si, from the face inwards. That bears on whether it gathers at the face of a growing film of TiSi2, or is buried in it. The face was cut from the crystal with a = 4.81, b = 8.27, c = 8.54 Å, with Si and Ti outermost.", "method": "Plane-wave PAW DFT in VASP 6.6.1, with its usual datasets at 450 eV. rev-vdW-DF2 made the structures, from the proposals of the learned potential PET-MAD. RPBE, BEEF-vdW and r²SCAN+rVV10 are single points on those, with all lengths scaled to each one's own lattice. The face is an ideal one, in a small cell with no other defect, and energies are electronic unless they say otherwise. The slab is Ti20Si40, 9.8 Å thick with its lowest 18 atoms held, in a cell of 0.74 nm² by 23.3 Å. Its k-mesh is 3×2 shifted for structures and 4×4 shifted for energies, which are extrapolated from a Gaussian smearing of 0.2 eV, and have a dipole correction. The slab's runs have no spin, and each state was tested for a magnet from one start in rev-vdW-DF2. Against rev-vdW-DF2's, lengths are +0.7% in RPBE, -0.1% in BEEF-vdW, -0.4% in r²SCAN+rVV10. The guest is counted from HBr less ½ H2, in the gas, and the atom that it replaces from solid Si, which needn't be in equilibrium with this compound.", "search": "One Si atom was replaced in each of 4 of its planes. At each site, PET-MAD relaxed 32 starts up to 1.5 Å off the site, and DFT the lowest one or two that stayed within 2.4 Å of it and left the other atoms on theirs. Any structure in which whole planes of the film had slid was set aside, even if lower, since these values are for the unfaulted film. The guest may be lower between the atoms, on top of the face, or where a neighbour has filled the site, none of which is sought here, and nor is any barrier.", "known_errors": ["Our check against measurements, mostly quoted ones, had only lone atoms in pure metals, with no halogen and only two on a lattice site. It added the interstitials' zero-point energies. For the deepest H's energy against the enthalpy of solution in the bulk, in 14 cases (H), rev-vdW-DF2 was off by a mean 0.11 eV (24% of their mean size), and by 21% in the changes between them, which met our mark. The first figure is 42% in RPBE, 52% in BEEF-vdW and 23% in r²SCAN+rVV10. For the face's state against the deepest, beside the enthalpy of segregation, in 15 cases (C, S, Si and H), rev-vdW-DF2 was off by a mean 0.29 eV (23% of their mean size), and by 56% in the changes between them, which missed our mark. The first figure is 25% in RPBE, 25% in BEEF-vdW and 30% in r²SCAN+rVV10. Those on a lattice site were off by 0.70 eV (50%) and 0.75 eV (79%), against measurements that we had marked beforehand as weak.", "In random samples, the differences between a case's states and tops moved by a mean 0.01 eV (1% of their mean size) and at most 0.10 eV, in 174 cases, with two more k-points each way in rev-vdW-DF2. Lone atoms' formation energies then moved by a mean 0.01 eV (1% of their mean size) and at most 0.14 eV, in 171 cases. The Bader charges' grid wasn't tested.", "Our DFT code, a second code with its own datasets, differed on the energies between states and tops by a mean 0.02 eV (1% of their mean size) and at most 0.14 eV, in 122 cases, and in r²SCAN+rVV10 by a mean 0.02 eV (1% of their mean size) and at most 0.15 eV, in 122 cases. It didn't repeat the formation energies.", "On lattice sites, a larger slab moved those differences in rev-vdW-DF2 by a mean 0.11 eV (13% of their mean size) and at most 0.53 eV, in 18 cases, and the formation energies by a mean 0.09 eV (5% of their mean size) and at most 0.59 eV, in 20 cases.", "Between the atoms, a larger slab moved those differences in rev-vdW-DF2 by a mean 0.08 eV (4% of their mean size) and at most 0.37 eV, in 9 cases, and the formation energies by a mean 0.05 eV (4% of their mean size) and at most 0.20 eV, in 9 cases.", "With three times the starts, on the same potential, 1 of 119 states and 1 of 15 tops were new or over 0.05 eV lower."], "sites": [{"site_under_the_outermost_atoms_Å": 0.0, "the_guest_lies": "beside or over the vacancy, rather than in it", "formation_energy_eV": {"rev-vdW-DF2": -1.73, "RPBE": -1.35, "BEEF-vdW": -1.68, "r²SCAN+rVV10": -1.88, "range": "0.53 eV, 32% of their mean size", "signs": "agree"}, "energy_over_that_at_4.6_Å_eV": {"rev-vdW-DF2": -3.36, "RPBE": -3.75, "BEEF-vdW": -3.83, "r²SCAN+rVV10": -3.76, "range": "0.47 eV, 13% of their mean size", "signs": "agree"}, "in_rev-vdW-DF2": {"move_off_the_site_Å": 2.27, "height_over_the_clean_face's_outermost_atoms_Å": 1.68, "nearest_neighbours_Å": {"Ti": [2.55, 2.6]}, "bader_charge_e": -0.62, "largest_move_of_a_film_atom_Å": 0.13, "it_and_its_neighbours_Å": "Br 0.00 0.00 1.68; Ti 1.63 -0.99 -0.02; Ti -0.40 1.37 -0.50"}}, {"site_under_the_outermost_atoms_Å": 0.5, "the_guest_lies": "beside or over the vacancy, rather than in it", "formation_energy_eV": {"rev-vdW-DF2": 0.05, "RPBE": 0.43, "BEEF-vdW": 0.16, "r²SCAN+rVV10": -0.01, "range": "0.44 eV, 271% of their mean size", "signs": "too near zero to tell"}, "energy_over_that_at_4.6_Å_eV": {"rev-vdW-DF2": -1.58, "RPBE": -1.97, "BEEF-vdW": -1.99, "r²SCAN+rVV10": -1.89, "range": "0.41 eV, 22% of their mean size", "signs": "agree"}, "in_rev-vdW-DF2": {"move_off_the_site_Å": 2.01, "height_over_the_clean_face's_outermost_atoms_Å": 1.25, "nearest_neighbours_Å": {"Ti": [2.71, 2.89], "Si": [2.84]}, "bader_charge_e": -0.61, "largest_move_of_a_film_atom_Å": 1.17, "it_and_its_neighbours_Å": "Br 0.00 0.00 1.25; Ti -1.99 1.28 -0.08; Si 0.34 2.40 -0.22; Ti 2.14 -0.74 -0.56"}}, {"site_under_the_outermost_atoms_Å": 2.8, "the_guest_lies": "in the site", "formation_energy_eV": {"rev-vdW-DF2": 1.68, "RPBE": 2.48, "BEEF-vdW": 2.24, "r²SCAN+rVV10": 1.98, "range": "0.80 eV, 38% of their mean size", "signs": "agree"}, "energy_over_that_at_4.6_Å_eV": {"rev-vdW-DF2": 0.05, "RPBE": 0.08, "BEEF-vdW": 0.1, "r²SCAN+rVV10": 0.1, "range": "0.05 eV, of values near zero", "signs": "agree"}, "in_rev-vdW-DF2": {"move_off_the_site_Å": 0.07, "height_over_the_clean_face's_outermost_atoms_Å": -2.76, "nearest_neighbours_Å": {"Ti": [2.55, 2.59, 2.6, 2.71, 2.83], "Si": [2.74, 2.78, 2.95, 2.96, 2.96]}, "bader_charge_e": -0.73, "largest_move_of_a_film_atom_Å": 0.46, "it_and_its_neighbours_Å": "Br 0.00 0.00 -2.76; Ti 0.63 -1.68 -4.57; Ti -1.44 2.10 -2.28; Ti -1.42 -0.61 -0.68; Ti 2.71 0.05 -2.79; Si 1.49 2.24 -2.26; Si -0.89 -2.57 -2.18; Ti -1.40 0.68 -5.13; Si -2.95 0.08 -2.89; Si 1.25 -0.56 -0.14; Si 1.38 0.70 -5.29"}}, {"site_under_the_outermost_atoms_Å": 4.6, "the_guest_lies": "in the site", "formation_energy_eV": {"rev-vdW-DF2": 1.63, "RPBE": 2.4, "BEEF-vdW": 2.15, "r²SCAN+rVV10": 1.88, "range": "0.77 eV, 38% of their mean size", "signs": "agree"}, "in_rev-vdW-DF2": {"move_off_the_site_Å": 0.09, "height_over_the_clean_face's_outermost_atoms_Å": -4.5, "nearest_neighbours_Å": {"Ti": [2.54, 2.56, 2.7, 2.7, 2.8], "Si": [2.81, 2.83, 2.86, 2.94, 2.97]}, "bader_charge_e": -0.72, "largest_move_of_a_film_atom_Å": 0.42, "it_and_its_neighbours_Å": "Br 0.00 0.00 -4.50; Ti 0.68 2.35 -5.16; Ti -1.40 -2.05 -5.14; Ti 2.70 -0.04 -4.57; Ti -1.43 -0.61 -2.29; Ti -1.40 0.62 -6.85; Si 1.37 -0.71 -2.15; Si 1.54 -2.26 -5.24; Si -0.88 1.88 -2.53; Si -2.94 0.01 -4.59; Si 1.37 0.67 -7.05"}}], "doubts": ["Some of these results are doubtful; see the notes after them."], "notes_on_the_results": {"doubts": ["The state at 0.5 Å isn't the lowest that was found. A structure with the guest over 2.4 Å from the site lies 0.64 eV lower, in rev-vdW-DF2 on the structures' mesh, and such structures weren't sought for themselves."]}, "run_times": ["rev-vdW-DF2 single points on a crystal at several volumes in VASP, 2 runs (2 to 6 atoms): 395 to 784 s each on 16 vCPUs (AMD EPYC).", "RPBE single points on a crystal at several volumes in VASP, 2 runs (2 to 6 atoms): 23 to 281 s each on 16 vCPUs (AMD EPYC).", "BEEF-vdW single points on a crystal at several volumes in VASP, 2 runs (2 to 6 atoms): 395 to 917 s each on 16 vCPUs (AMD EPYC).", "r²SCAN+rVV10 single points on a crystal at several volumes in VASP, 2 runs (2 to 6 atoms): 367 to 1,004 s each on 16 vCPUs (AMD EPYC).", "a search with the learned potential PET-MAD, 5 runs (60 atoms): 56 to 81 s each on 16 vCPUs (AMD EPYC, Intel Xeon).", "rev-vdW-DF2 relaxation of a slab in VASP, with the learned potential PET-MAD choosing the steps, 8 runs (60 atoms): 655 to 1,246 s each on 16 vCPUs (AMD EPYC, Intel Xeon).", "rev-vdW-DF2 single point on a slab in VASP, with Bader's charges by critic2, 5 runs (60 atoms): 597 to 3,280 s each on 16 vCPUs (AMD EPYC, Intel Xeon).", "RPBE, BEEF-vdW and r²SCAN+rVV10 single points on a slab in VASP, 5 runs (60 atoms): 2,191 to 9,603 s each on 16 vCPUs (AMD EPYC, Intel Xeon).", "rev-vdW-DF2 test for spin in VASP, 5 runs (60 atoms): 1,618 to 2,204 s each on 16 vCPUs (AMD EPYC, Intel Xeon).", "rev-vdW-DF2 relaxation of a molecule, and its single points in four functionals, in VASP, 2 runs (2 atoms): 132 to 145 s each on 16 vCPUs (AMD EPYC)."]}